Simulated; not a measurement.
{"formula": "C16H15FN4O", "space_group": "P-1", "property": "Bader charges", "method": {"name": "r²SCAN+rVV10, with Bader's analysis of the density", "program": "our DFT code", "known_error": "In our tests on over 100 crystals, our DFT code's and VASP's mean charges of an element differed by 0.01 e in the median, and by about 0.3 e at most, in perchlorates, where our DFT code's match a calculation with all the electrons."}, "notes": ["Sites are numbered by element in the order of the structure's list, and are given only where an element's atoms differ by 0.05 e or more.", "A Bader charge is not an oxidation state: in a salt it's usually smaller, and in an alloy it also counts how the atoms share the space.", "Our own script averages the atoms' charges, and gives any maximum of the density on a bond between two like atoms of a non-metal or metalloid to those atoms.", "The remaining notes are on the crystal's structure and ground state.", "In a crystal of molecules, the gap in r²SCAN+rVV10 was typically 35 to 45% narrower than by G₀W₀ in our tests."], "structure": {"cell": {"a": 8.125, "b": 8.979, "c": 9.356, "alpha": 92.74, "beta": 80.17, "gamma": 76.78}, "sites": [["C", "2i", 0.0219, 0.3081, 0.399], ["C", "2i", 0.0305, 0.4398, 0.7552], ["C", "2i", 0.0447, 0.7892, 0.9472], ["C", "2i", 0.058, 0.1722, 0.4669], ["C", "2i", 0.0561, 0.7502, 0.0887], ["C", "2i", 0.1546, 0.6184, 0.6105], ["C", "2i", 0.1505, 0.8745, 0.8759], ["C", "2i", 0.1563, 0.3732, 0.3359], ["C", "2i", 0.1761, 0.7981, 0.159], ["C", "2i", 0.2257, 0.0994, 0.4725], ["C", "2i", 0.266, 0.9218, 0.9492], ["C", "2i", 0.2807, 0.8858, 0.0894], ["C", "2i", 0.3264, 0.2993, 0.3449], ["C", "2i", 0.3498, 0.4081, 0.6995], ["C", "2i", 0.3598, 0.1644, 0.411], ["C", "2i", 0.4061, 0.4519, 0.8401], ["H", "2i", 0.0489, 0.8739, 0.4862], ["H", "2i", 0.0513, 0.2449, 0.1058], ["H", "2i", 0.1409, 0.9065, 0.767], ["H", "2i", 0.1698, 0.3258, 0.8951], ["H", "2i", 0.186, 0.769, 0.2686], ["H", "2i", 0.2535, -0.0074, 0.5231], ["H", "2i", 0.2932, 0.4444, 0.0571], ["H", "2i", 0.3578, 0.2849, 0.6883], ["H", "2i", 0.3685, 0.9301, 0.1448], ["H", "2i", 0.3628, 0.5762, 0.8664], ["H", "2i", 0.4305, 0.3499, 0.2996], ["H", "2i", 0.4251, 0.2823, 0.9816], ["H", "2i", 0.4335, 0.4356, 0.606], ["H", "2i", 0.492, 0.1092, 0.4154], ["H", "2i", 0.453, 0.5774, 0.1808], ["O", "2i", 0.2806, 0.6642, 0.5566], ["N", "2i", 0.0647, 0.325, 0.8428], ["N", "2i", 0.1274, 0.5002, 0.2604], ["N", "2i", 0.1729, 0.4891, 0.6897], ["N", "2i", 0.3356, 0.3744, 0.9626], ["F", "2i", 0.3643, 0.0112, 0.883]], "relaxed_in": "r²SCAN+rVV10", "starting_structure": "a measured one from the Crystallography Open Database"}, "values": {"mean_charges_e": {"C": 0.3, "H": 0.14, "O": -1.23, "N": -1.27, "F": -0.7}, "charges_of_unlike_sites_e": {"C1": -0.03, "C2": 1.65, "C3": -0.02, "C4": -0.04, "C5": 0.41, "C6": 1.42, "C7": 0.02, "C8": 0.49, "C9": -0.01, "C10": -0.04, "C11": 0.44, "C12": -0.01, "C13": -0.02, "C14": 0.3, "C15": -0.04, "C16": 0.35, "H1": 0.07, "H2": 0.06, "H3": 0.08, "H4": 0.52, "H5": 0.09, "H6": 0.05, "H7": 0.43, "H8": 0.05, "H9": 0.09, "H10": 0.03, "H11": 0.07, "H12": 0.39, "H13": 0.11, "H14": 0.06, "H15": 0.04, "N1": -1.35, "N2": -1.33, "N3": -1.26, "N4": -1.15}, "mean_basin_volumes_Å3": {"C": 9.3, "H": 5.6, "O": 18.6, "N": 13.3, "F": 16.5}}, "ground_state": {"method": "r²SCAN+rVV10", "program": "our DFT code", "energy_above_hull_meV_per_atom": 205, "magnetic_order": "none"}, "notes_on_the_results": {"notes": ["The remaining notes are on the crystal's structure and ground state.", "Its volume ends 7% smaller than in the measured structure from which it began. The calculation leaves out thermal and zero-point expansion."]}, "run_times": {"this_property": ["Our DFT code, r²SCAN+rVV10 single point with Bader charges (74 atoms, 72 k-points): 48 s on 16 vCPUs (AMD EPYC)."]}}